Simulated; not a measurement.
{"material": "amorphous Zn₅₈In₄₂ oxide", "family": "amorphous oxide semiconductors", "design": {"base": "Zn", "second": "In", "second_percent": 42, "third": null, "third_percent": 0, "fourth": null, "fourth_percent": 0}, "nominal_atomic_percent": {"In": 19.0, "O": 54.75, "Zn": 26.24}, "method": "One cell of this glass, which learned potentials quenched from the melt and DFT then relaxed. One cell's values scatter about the glass's. Springs kept the hot anions from pairing. So fast a quench leaves more disorder than a real glass has, and the composition may really crystallise or unmix. VASP then calculated the cells in r²SCAN+rVV10 at one k-point, without spin. A cell counts as relaxed if no force is over 0.15 eV/Å. A learned potential proposes how the ions follow a strain or a field, and directions in which it slides are pinned. That can leave one cell's modulus a fifth too high. The moduli are Voigt's averages, an upper bound. Neighbours are counted within 1.32 times the cation's usual distance to its three nearest anions, and their means are over the cations. The mean bond length averages each kind of bond's median. The formation energy is from the elements' crystals and molecules, whose runs had their own cutoff and k-meshes, with no correction. The electrons' responses are plain r²SCAN's. ε∞ is from our DFT code, by perturbation theory on a 3×3×3 mesh, with the cells as VASP had relaxed them. The ions' part of κ is VASP's, with Born charges from a finite field at one k-point. The spectrum is VASP's, of independent electrons on a 3×3×3 mesh, with the empty bands raised by HSE06's shift. Tauc's line is fitted where α is 30,000 to 200,000 per cm, and no gap is given where it ends well below the cells' lowest transitions. The index is at 633 nm, from our DFT code's ε∞, with that spectrum's dispersion.", "check_against_measurements": {"summary": "Against measurements on dense films and bulk glasses of oxides and oxynitrides, this method's mean error, and its root-mean-square error in a change, were: density 1% low and 5% (45 cases); Young's modulus 18% low and 21% (29 cases); index 1% high and 3% (34 cases); dielectric constant κ 3% low and 37% (76 cases); Tauc gap 13% low and 23% (31 cases, and 1 with no value). Over amorphous materials of all sorts, they were 1% high and 2% for 50 bond lengths, and 1% high and 13% for 53 coordination numbers. No formation energy or thermal conductivity was compared. Those cases had ε∞ from VASP's finite field at one k-point, so the index and κ with our DFT code's ε∞ haven't been compared with measurements.", "properties": {"density": {"bar": "met", "least_change_taken_as_resolved": "12%"}, "Young's modulus": {"bar": "missed, with an error in a change of 21% (23% among films), against a bar of 11% and 64% for predicting no change", "least_change_taken_as_resolved": "26%"}, "refractive index": {"bar": "missed, with an error in a change of 4.1% among films, against a bar of 3.5% and 19% for predicting no change", "least_change_taken_as_resolved": "7%"}, "dielectric constant κ": {"bar": "missed, with an error in a change of 37% (45% among films), against a bar of 15% and 90% for predicting no change", "least_change_taken_as_resolved": "57%"}, "mean bond length": {"bar": "missed, with an error in a change of 2.7% among films, against a bar of 2% and 22% for predicting no change", "least_change_taken_as_resolved": "4%"}, "mean coordination number": {"bar": "missed, with an error in a change of 13% (15% among films), against a bar of 10% and 69% for predicting no change", "least_change_taken_as_resolved": "17%"}}}, "atoms_in_the_cell": {"In": 20, "O": 57, "Zn": 27}, "density_g_per_cm3": 6.217, "youngs_modulus_gpa": 85.273, "mean_coordination": 4.638, "mean_bond_length_angstrom": 2.065, "formation_energy_ev_per_atom": -1.627, "static_dielectric_constant": 15.344, "refractive_index": 2.256, "bulk_modulus_gpa": 91.294, "shear_modulus_gpa": 31.716, "electronic_dielectric_constant": 4.59, "hse06_gap_between_levels_at_gamma_ev": 1.927, "failures": [], "structure_from_the_learned_potential": {"cubic_cell_side_angstrom": 11.024, "positions_angstrom": {"In": [[5.438, 0.434, 8.95], [8.901, 0.23, 8.323], [0.096, 2.871, 7.756], [9.811, 5.387, 6.22], [9.541, 3.806, 2.388], [7.733, 1.596, 0.128], [4.045, 2.362, 1.121], [0.37, 2.507, 10.685], [6.584, 4.692, 0.658], [4.171, 8.242, 8.761], [6.553, 8.206, 3.645], [7.549, 9.05, 10.764], [5.117, 2.913, 5.895], [9.013, 7.254, 1.64], [2.083, 3.391, 4.598], [0.065, 10.615, 5.81], [10.611, 10.369, 0.313], [7.181, 8.303, 7.188], [4.479, 6.415, 5.611], [1.455, 7.936, 0.022]], "O": [[1.862, 1.897, 8.311], [5.843, 7.057, 8.366], [1.075, 0.326, 4.071], [0.785, 5.837, 6.357], [9.093, 4.442, 4.532], [7.335, 1.633, 9.03], [7.963, 9.691, 4.549], [0.558, 3.38, 2.874], [5.708, 9.92, 10.516], [3.869, 1.092, 10.336], [8.352, 8.043, 9.086], [7.03, 6.853, 0.369], [9.183, 1.86, 3.402], [5.948, 2.732, 0.425], [3.524, 7.504, 10.515], [0.42, 2.932, 5.723], [8.729, 10.756, 10.493], [3.68, 4.477, 5.582], [5.721, 6.057, 3.837], [7.163, 10.371, 7.468], [3.549, 9.643, 4.456], [7.37, 3.988, 2.475], [9.046, 7.319, 6.603], [3.304, 3.644, 2.781], [0.603, 6.966, 9.179], [6.966, 0.619, 1.911], [8.41, 7.006, 3.639], [3.412, 4.873, 8.811], [10.408, 9.817, 7.759], [4.345, 10.018, 7.854], [10.352, 8.244, 0.375], [6.301, 4.382, 6.831], [9.216, 3.694, 7.272], [1.405, 9.935, 10.208], [4.611, 1.992, 7.749], [3.792, 0.479, 2.013], [10.545, 1.273, 9.109], [3.095, 7.44, 6.983], [1.86, 10.572, 6.851], [10.213, 10.417, 2.35], [1.505, 5.905, 0.668], [3.4, 1.794, 5.121], [0.216, 8.63, 4.772], [7.776, 8.958, 1.816], [2.478, 3.355, 0.082], [9.389, 0.838, 6.225], [9.476, 2.591, 0.613], [0.893, 0.968, 0.926], [2.007, 9.079, 1.743], [5.841, 8.025, 5.642], [2.967, 6.746, 3.991], [4.634, 5.467, 1.016], [9.59, 5.407, 0.968], [5.083, 8.643, 2.182], [6.896, 4.649, 9.561], [6.592, 1.758, 4.977], [0.292, 4.139, 9.409]], "Zn": [[5.392, 10.492, 1.432], [7.417, 5.237, 4.047], [5.255, 5.088, 8.289], [3.149, 5.357, 10.688], [8.388, 10.6, 2.807], [3.375, 9.421, 6.271], [7.491, 0.213, 5.683], [1.874, 5.938, 7.995], [3.089, 0.359, 3.857], [7.502, 3.397, 8.124], [10.872, 5.617, 10.532], [1.046, 10.941, 8.604], [5.084, 7.381, 0.728], [7.488, 6.407, 9.466], [10.239, 8.004, 8.324], [2.591, 10.959, 0.441], [0.776, 9.588, 3.114], [2.984, 1.137, 6.909], [1.533, 7.215, 5.253], [4.139, 5.375, 2.939], [9.334, 8.244, 4.859], [3.314, 8.421, 3.018], [3.311, 2.775, 9.222], [7.161, 2.123, 3.19], [9.53, 2.548, 5.217], [11.018, 1.302, 2.749], [1.723, 4.337, 1.723]]}}, "structure_relaxed_by_dft": {"cubic_cell_side_angstrom": 10.993, "positions_angstrom": {"In": [[5.429, 0.439, 8.925], [8.874, 0.233, 8.292], [0.102, 2.86, 7.721], [9.755, 5.375, 6.205], [9.507, 3.788, 2.391], [7.711, 1.606, 0.12], [4.029, 2.359, 1.111], [0.381, 2.505, 10.65], [6.571, 4.683, 0.653], [4.154, 8.254, 8.745], [6.516, 8.194, 3.646], [7.531, 9.028, 10.742], [5.093, 2.934, 5.883], [8.985, 7.241, 1.652], [2.065, 3.368, 4.598], [0.067, 10.614, 5.782], [10.579, 10.353, 0.304], [7.164, 8.274, 7.184], [4.457, 6.388, 5.597], [1.447, 7.91, 0.019]], "O": [[1.867, 1.882, 8.278], [5.82, 7.056, 8.376], [1.105, 0.304, 4.049], [0.775, 5.761, 6.331], [9.069, 4.423, 4.513], [7.314, 1.633, 8.997], [7.916, 9.667, 4.543], [0.552, 3.374, 2.884], [5.677, 9.868, 10.463], [3.859, 1.08, 10.305], [8.349, 8.034, 9.065], [7.02, 6.829, 0.378], [9.15, 1.83, 3.382], [5.926, 2.732, 0.393], [3.503, 7.481, 10.482], [0.412, 2.824, 5.692], [8.696, 10.74, 10.463], [3.633, 4.47, 5.589], [5.69, 6.044, 3.821], [7.117, 10.341, 7.469], [3.704, 9.633, 4.43], [7.335, 3.969, 2.468], [9.026, 7.299, 6.596], [3.297, 3.616, 2.783], [0.61, 6.942, 9.155], [6.935, 0.623, 1.89], [8.378, 6.987, 3.644], [3.405, 4.85, 8.779], [10.381, 9.798, 7.726], [4.308, 10.027, 7.823], [10.319, 8.226, 0.381], [6.28, 4.424, 6.782], [9.182, 3.669, 7.238], [1.404, 9.895, 10.169], [4.626, 2.014, 7.737], [3.794, 0.486, 2.008], [10.519, 1.27, 9.087], [3.08, 7.422, 6.963], [1.86, 10.523, 6.804], [10.185, 10.377, 2.342], [1.492, 5.894, 0.683], [3.409, 1.791, 5.118], [0.22, 8.608, 4.766], [7.746, 8.943, 1.824], [2.452, 3.347, 0.079], [9.333, 0.817, 6.204], [9.456, 2.596, 0.603], [0.9, 0.965, 0.925], [2.015, 9.066, 1.724], [5.834, 7.977, 5.646], [2.943, 6.731, 3.978], [4.615, 5.439, 0.998], [9.552, 5.392, 0.982], [5.07, 8.607, 2.165], [6.892, 4.637, 9.527], [6.577, 1.786, 4.979], [0.29, 4.136, 9.362]], "Zn": [[5.375, 10.447, 1.43], [7.383, 5.22, 4.041], [5.252, 5.095, 8.286], [3.128, 5.342, 10.652], [8.37, 10.598, 2.811], [3.378, 9.382, 6.224], [7.412, 0.203, 5.673], [1.868, 5.904, 7.967], [3.119, 0.356, 3.846], [7.464, 3.389, 8.084], [10.818, 5.597, 10.499], [1.066, 10.902, 8.568], [5.069, 7.357, 0.71], [7.488, 6.398, 9.442], [10.231, 7.984, 8.29], [2.589, 10.913, 0.444], [0.771, 9.544, 3.091], [3.011, 1.1, 6.901], [1.507, 7.171, 5.252], [4.122, 5.356, 2.918], [9.307, 8.234, 4.848], [3.307, 8.409, 3.017], [3.31, 2.773, 9.187], [7.119, 2.112, 3.178], [9.455, 2.528, 5.215], [0.017, 1.297, 2.749], [1.72, 4.332, 1.735]]}}, "run_times": ["r²SCAN response to a field in our DFT code, 4 runs (97 to 104 atoms): 32 to 43 s each on one H100."]}